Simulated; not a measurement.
{"formula": "Ni7Pd2As2", "space_group": "P-1", "property": "orbital make-up of the electronic states", "method": {"name": "r²SCAN, with Löwdin's projections of the states", "program": "our DFT code", "known_error": "In our tests on 61 crystals, our DFT code and VASP agreed within 0.05 eV on a centre and 1 point on a share nine times in ten, but another choice of orbitals often changes a share by 10 to 60% of itself, and typically moves a centre by 0.1 eV, or by 0.3 for an early metal's d and 0.7 for a metal's p."}, "notes": ["Our DFT code projects the states on free atoms' orbitals, made orthogonal by Löwdin's method, and our own script averages over energy, so counts and shares are approximate.", "A shell's centre is the mean energy of the middle 80% of its filled states, over all its element's atoms, and its marks are the means around their 10% and 90% points. Its count includes its share of the bonds, so a formally empty shell has one too.", "Energies are from the Fermi level, and states are counted down to −12 eV, or −17 for As 4s and As 4p. A shell may have gaps between its marks, so its centre is a mean and needn't be a level. Weight in a distant band can pull a mark far out, and the centre too.", "Densities of states are of both spins, and are converged to about 5%, except beside narrow peaks and in dips. Those at the Fermi level are averaged over about 0.1 eV, so beside a steep edge they take in its tail.", "The rest of the states lies in shells that aren't named, such as most elements' outer s, or in no orbital, as between the atoms. Most metals' empty p shells aren't projected on, so their neighbours' counts and shares take in part of that weight.", "The remaining notes are on the crystal's structure and ground state.", "r²SCAN can give a metal moments that are too large, or that the real one lacks, and can choose the wrong order."], "structure": {"cell": {"a": 4.456, "b": 4.778, "c": 6.668, "alpha": 78.23, "beta": 75.14, "gamma": 84.35}, "sites": [["Ni", "1a", 0, 0, 0], ["Ni", "2i", 0.1487, 0.8392, 0.6123], ["Ni", "2i", 0.2869, 0.3429, 0.517], ["Ni", "2i", 0.3034, 0.469, 0.89], ["Pd", "2i", 0.4279, 0.026, 0.2195], ["As", "2i", 0.1527, 0.5948, 0.2182]], "relaxed_in": "r²SCAN", "starting_structure": "a calculated one from the Alexandria database"}, "values": {"filled_shells": {"Ni 3d": {"electrons_per_atom": 8.9, "centre_eV": -1.9, "lower_mark_eV": -3.9, "upper_mark_eV": -0.6}, "Pd 4d": {"electrons_per_atom": 9.3, "centre_eV": -3.29, "lower_mark_eV": -5.1, "upper_mark_eV": -1.0}, "As 4s": {"electrons_per_atom": 1.6, "centre_eV": -12.79, "lower_mark_eV": -13.7, "upper_mark_eV": -6.5}, "As 4p": {"electrons_per_atom": 3.7, "centre_eV": -5.58, "lower_mark_eV": -7.4, "upper_mark_eV": -2.2}}, "states_at_the_fermi_level_per_eV_per_atom": 0.69, "mean_states_per_eV_per_atom_in_ranges_from_the_fermi_level": {"−1.5 to 0 eV": 1.79, "−0.3 to 0 eV": 0.91, "0 to 0.3 eV": 0.75, "0 to 1.5 eV": 0.47}, "shares_at_the_fermi_level_percent": {"Ni 3d": 73, "Pd 4d": 11, "As 4p": 7, "As 4s": 2, "the rest": 8}, "states_at_the_fermi_level_per_eV_per_atom_of_its_element": {"Ni 3d": 0.8, "Pd 4d": 0.41, "As 4s": 0.061, "As 4p": 0.26}}, "ground_state": {"method": "r²SCAN", "program": "our DFT code", "energy_above_hull_meV_per_atom": 115, "magnetic_order": "antiferromagnetic"}, "notes_on_the_results": {"notes": ["Within 1.5 eV of the Fermi level the density of states, per eV and atom and averaged over about 0.1 eV, is highest (2.42) at −1.10 eV. Within 1.5 eV of the Fermi level it is lowest (0.27) at the upper end of that range."]}, "run_times": {"this_property": ["Our DFT code, r²SCAN single point with density of states (22 atoms, 192 k-points, 1,155-point k-mesh for the density of states, spin-polarised): 8.3 min on 16 vCPUs (Intel Xeon)."]}}